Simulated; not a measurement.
{"formula": "BaS", "space_group": "Fm-3m", "property": "an insulator's band gap by Slater's half-occupation idea, a semilocal stand-in for GW", "method": {"name": "the DFT-1/2 method, starting from the crystal as relaxed in r²SCAN+rVV10", "program": "VASP 6.6.1; Quantum ESPRESSO 7.5 for the free atoms' tabulated potentials", "run_in": "PBEsol-1/2", "in_general": "Ferreira, Marques and Teles's method (2008) adds to PBEsol the change in an atom's potential on losing half an electron, cut off to give the widest gap. It is self-consistent, without spin–orbit coupling. Against Tran and Blaha's measured gaps (2017), ours average 0.3 eV too wide for 32 semiconductors (at worst 1.0), and too narrow for five wide-gap oxides (0.5), seven wide-gap halides (1.0), and copper(I) oxide and halides (0.9). Quantum ESPRESSO's atomic code gives that change in the potential, and VASP the levels. Our own scripts trim the change, add it to the PAW data, choose the shells and radii, and find the band edges.", "caveats": ["Its base functional and its rule for d shells were kept here partly because the alternatives overshot measured gaps further, and this crystal may have been among those compared."]}, "values": {"band_gap_in_PBEsol-1/2_in_eV": 3.98, "excess_of_the_least_direct_gap_over_the_band_gap_in_PBEsol-1/2_in_eV": 0.02}, "structure": {"cell": {"a": 6.392}, "sites": [["Ba", "4a", 0, 0, 0], ["S", "4b", 0.5, 0.5, 0.5]], "relaxed_in": "r²SCAN+rVV10", "starting_structure": "a measured one from the Crystallography Open Database"}, "notes_on_the_results": {"notes": ["Band gap in PBEsol-1/2, by VASP, on the structure that r²SCAN+rVV10 gave: 3.98 eV, indirect, from Γ to X. The least direct gap is 4.00 eV, at X.", "In plain PBEsol, the valence top's projection on the atoms' orbitals is 95% S p. Half an electron was taken from S 3p.", "The radius was scanned on a coarser k-mesh, where plain PBEsol gives a gap of 2.08 eV. With S 3p's potential cut off at 1.83, 2.14 and 2.51 Å, the gap is 3.79, 3.98 and 3.72 eV, so 2.12 Å was taken, at the peak of a curve through those.", "With the correction, the projection is 92% S p at the valence top, and 80% Ba d and 20% S d at the conduction bottom.", "Band gap in r²SCAN+rVV10 itself, by our DFT code in the ground state: 2.50 eV, indirect, from Γ to X."]}, "run_times": {"this_calculation": ["VASP, PBEsol-1/2 ground state and band-edge search, with the coarser runs that choose the correction (2 atoms, 5×5×5 k-mesh): 95 s on 16 vCPUs (AMD EPYC)."]}}